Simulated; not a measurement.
{"formula": "Ag8Te3Se", "space_group": "P1", "property": "band gap under pressure", "method": {"name": "r²SCAN, from cells of slightly less and more volume with the shape and atoms relaxed, at 0 K", "program": "dft", "known_error": "In our tests of r²SCAN on nine mostly stiff crystals without moments, the gap's dE/d ln V was on average 1.0 eV from the measured one and its dE/dP 7 meV per GPa, though a soft crystal's error per GPa can be many times that."}, "notes": ["The slopes leave out spin–orbit coupling, which can change them.", "The remaining notes are on the crystal's structure and ground state.", "r²SCAN puts Cu's and Ag's filled d levels too high, so such a compound's gap is typically 0.6 to 1.1 eV too narrow, and can close."], "structure": {"cell": {"a": 4.668, "b": 7.346, "c": 8.222, "alpha": 84.68, "beta": 90.33, "gamma": 89.51}, "sites": [["Ag", "1a", 0, 0, 0], ["Ag", "1a", 0.014, 0.858, 0.3574], ["Ag", "1a", 0.2311, 0.6224, 0.8378], ["Ag", "1a", 0.3765, 0.5301, 0.3892], ["Ag", "1a", 0.5019, 0.8131, 0.1214], ["Ag", "1a", 0.5261, 0.9679, 0.7669], ["Ag", "1a", 0.7358, 0.2112, 0.2917], ["Ag", "1a", 0.9015, 0.2934, 0.7383], ["Te", "1a", 0.2197, 0.1632, 0.4891], ["Te", "1a", 0.4819, 0.2323, 0.9867], ["Te", "1a", 0.7181, 0.6602, 0.6319], ["Se", "1a", 0.9982, 0.6198, 0.1363]], "relaxed_in": "r²SCAN", "starting_structure": "a calculated one from the Alexandria database"}, "values": {"gap_slope_with_pressure_meV_per_GPa": null, "gap_slope_with_log_volume_eV": null, "least_direct_gap_slope_with_log_volume_eV": null, "hydrostatic_bulk_modulus_GPa": null}, "ground_state": {"method": "r²SCAN", "program": "dft", "energy_above_hull_meV_per_atom": 25, "band_gap_eV": 0.34, "band_gap_with_spin_orbit_eV": 0.3, "magnetic_order": "none"}, "notes_on_the_results": {"notes": ["Under pressure the structure rearranges, with atoms moving by up to 0.10 Å, so the numbers that follow may be far off, and don't count as results. With 1% less and more volume (steps of 0.01 in ln V), and the shape and atoms relaxed, the pressure changes by +0.37 and −0.38 GPa, which is a bulk modulus of 37.8 GPa. Each 1% of volume changes a by 0.42%, b by 0.46% and c by 0.08%, and the angles too. The r²SCAN gap changes by −4 meV when squeezed and by −3 meV when stretched. Those make no single slope. The squeezed side alone gives a dE/d ln V of 0.43 eV and the stretched side −0.35, and neither counts as a result. The least direct gap changes by +6 meV when squeezed and by −9 meV when stretched, so its dE/d ln V is −0.76 eV and its dE/dP is 20.2 meV per GPa."]}, "run_times": {"this_property": ["r²SCAN relaxation in a fixed cell, 11 runs (12 atoms, 144 k-points): from 39 s (3 steps) to 92 s (6 steps) on 16 vCPUs (AMD EPYC), summing to 11 min.", "r²SCAN single point with band energies, 3 runs (12 atoms): from 18 s (84 k-points, bands at 39 k-points) to 25 s (90 k-points, bands at 85 k-points) on 16 vCPUs (AMD EPYC), summing to 66 s.", "Together these used 3.2 vCPU-hours."]}}